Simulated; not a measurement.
{"formula": "BaCoO2Br", "space_group": "Cmcm", "property": "magnetic ground state among collinear orders", "method": {"name": "r²SCAN+U (U = 2.3 eV on Co)", "program": "dft", "known_error": "On oxides and halides with a U in our tests, it told rightly whether a magnet has a net moment or is an antiferromagnet in 158 of 184, missed measured ordered moments by 0.3 μB on average, and gave an order to 10 of 11 that really have none. Its competing phases and elements may have used any of our builds. Put on one zero, their energies agreed within 0.13 meV per atom in nine of ten, but about one magnetic run in fifty ended in another state."}, "notes": ["The moments are spins alone, and a site's is that within a sphere whose radius is about 0.4 of its atom's shortest bond.", "In our tests on oxides, the gap in r²SCAN with a U missed measured ones by 0.5 eV on average, and was about as often too wide as too narrow."], "caution": "Some of these results are doubtful; see the notes after them.", "values": {"magnetic_order": "antiferromagnetic", "kind_of_order_is_decided_in_this_method": true, "net_moment_μB_per_formula_unit": 0.0, "site_moments_μB": {"Co": [1.74, -1.74]}, "list_of_orders": [{"order": "spins opposed in all of the Co–Co pairs at 2.72 Å, all at 5.85 Å and half at 7.55 Å", "energy_meV_per_magnetic_atom": -46}, {"order": "spins opposed in all of the Co–Co pairs at 2.72 Å, none at 5.85 Å and all at 7.55 Å", "energy_meV_per_magnetic_atom": -46}, {"order": "the ground state's order (spins opposed in all of the Co–Co pairs at 2.72 Å, none at 5.85 Å and none at 7.55 Å)", "energy_meV_per_magnetic_atom": -46}, {"order": "spins opposed in half of the Co–Co pairs at 2.72 Å, all at 5.85 Å and half at 7.55 Å", "energy_meV_per_magnetic_atom": -25}, {"order": "parallel spins", "energy_meV_per_magnetic_atom": 0}]}, "structure": {"cell": {"a": 5.84, "b": 13.941, "c": 5.414}, "sites": [["Ba", "4c", 0, 0.1199, 0.25], ["Co", "4c", 0, 0.492, 0.25], ["O", "8e", 0.2889, 0, 0], ["Br", "4c", 0, 0.7436, 0.25]], "relaxed_in": "r²SCAN+U (U = 2.3 eV on Co)", "starting_structure": "a calculated one from the Alexandria database"}, "ground_state": {"method": "r²SCAN+U", "program": "dft", "energy_above_hull_meV_per_atom": 15}, "notes_on_the_results": {"notes": ["By their coarse meshes of k-points, the list's energies can be several meV off.", "One compound that might be among its lowest competing phases, Ba₂Co₄O₇Br (structure by analogy, space group R-3m, with 28 atoms in its primitive cell), went uncalculated, so the energy above the hull may be too low.", "Spins are opposed in all of the Co–Co pairs at 2.72 Å. The spins form alternating (001) layers, 2.7 Å apart.", "This is the lowest state found from 15 collinear starts. The list's distances and energies, per Co, are from rougher runs with fewer k-points, on the structure relaxed from parallel spins. With the two compared states relaxed and with the full k-points, this state lies 48 meV per Co below parallel spins. The list leaves out further states, from −25 up.", "The electrons with a U may settle in several states, and this is the lowest that a search found in this cell. A run that starts from free atoms' orbitals, with high parallel spins, ends instead in another insulating state. That lies 14 meV per atom above the lowest state that a search of the orbitals finds, with both on a starting guess that a learned potential had relaxed and DFT hadn't."]}}